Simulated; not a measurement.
{"formula": "BeSnAsP", "space_group": "Cc", "property": "spin–orbit splittings at the band edges", "method": {"name": "r²SCAN with spin–orbit coupling", "program": "dft", "known_error": "In our tests on 11 semiconductors with no atom heavier than tellurium, r²SCAN's split-off energies were typically 5% under the measured ones (in Carrier and Wei, arXiv:cond-mat/0403409), while its gaps are usually too narrow, and its spin splittings have had only one test against measurement (Sakano et al., arXiv:1205.3005)."}, "notes": ["The bands, and so the gap, were made self-consistent with spin–orbit coupling, with no atom moved.", "Coordinates of k are in the reciprocal axes of the conventional cell."], "structure": {"cell": {"a": 7.8, "b": 7.793, "c": 6.754, "beta": 125}, "sites": [["Be", "4a", 0, 0.1161, 0], ["Sn", "4a", 0.0118, 0.3711, 0.4994], ["As", "4a", 0.354, 0.152, 0.2493], ["P", "4a", 0.406, 0.4002, 0.7498]], "relaxed_in": "r²SCAN", "starting_structure": "a calculated one from the Open Quantum Materials Database"}, "values": {"r²SCAN_gap_without_the_coupling_eV": 1.01, "r²SCAN_gap_with_the_coupling_eV": 0.96, "valence_top_at": "near k = (0, 0.02, 0)", "conduction_bottom_at": "near k = (0.01, 0, 0.35)", "valence_split_off_energy_eV": 0.21, "valence_spin_splitting_meV": 14, "valence_spin_splitting_coefficient_α_eV_Å": 0.44, "conduction_spin_splitting_meV": 2}, "ground_state": {"method": "r²SCAN", "program": "dft", "energy_above_hull_meV_per_atom": 5, "magnetic_order": "none"}, "notes_on_the_results": {"notes": ["Without the coupling, the valence edge at Γ has three levels within 247 meV. With it, the second pair of levels there lies 119 meV lower than the first, and the third 348 meV lower. That fits one threefold level which the crystal field has split, with a split-off energy of 211 meV, though the levels' orbitals weren't examined.", "Without the coupling, the conduction edge isn't a threefold level that lies clear of the other bands, so it gets no split-off energy.", "Spins at the valence edge: the band's two branches lie 14 meV apart. The edge lies 0.017 Å⁻¹ from Γ, where time reversal makes them meet, and 3.4 meV higher than the band there. Near Γ they part by 2αk, with a linear coefficient α of 0.44 eV Å along [0 1 0], 0.09 roughly along [1 0 1], and next to nothing at right angles to both. The spins keep mostly to one axis, along [0 0 1]. Their component along it makes up 99% of their squared length, with each direction of k weighted by its splitting squared. By the same measure, Rashba's pattern makes up 52%.", "Spins at the conduction edge: the band's two branches lie 2.1 meV apart. The edge lies 0.166 Å⁻¹ from the zone-boundary point k = (0, 0, 0.5), where time reversal makes them meet, and 116 meV lower than the band there. That is more than the splitting, so the edge has been moved by something else, and no linear coefficient describes it.", "The remaining notes are on the crystal's structure and ground state.", "At its size, the gap in r²SCAN is typically 20 to 40% too narrow, by our tests, and can be under half the real one."]}, "run_times": {"this_property": ["r²SCAN+SOC single point with band energies (8 atoms, 60 k-points, with a search for the band edges over many further k-points): 19 s on 16 vCPUs (AMD EPYC)."]}}